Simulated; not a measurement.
{"formula": "V4Pt5Au", "space_group": "P4/mmm", "property": "Mössbauer parameters", "of": {"nucleus": "197Au"}, "method": {"name": "r²SCAN", "program": "dft", "known_error": "Those of linear gold(I) were 11 to 38% too small, and those of square-planar gold(III) up to 1.9 mm/s off, most of all where the measured one is near zero. These runs use the DFT code's usual PAW data, as the ground state did."}, "notes": ["The hyperfine field rests on the calculated magnetic order, leaves out its orbital and dipolar parts, which can be as large, and isn't given as a value. It has hardly been tested at this nucleus, and may be several times off.", "Spin–orbit coupling is left out, which can move the gradients at and beside Pt and Au. In our tests it moved some heavy elements' by next to nothing, and Bi's in Bi₂Se₃ by over half.", "The gradients are those of the magnetic state, whose order, uneven filling of the orbitals or slight distortion can give a site a gradient or an asymmetry that the structure's symmetry forbids."], "caution": "The crystal's structure or ground state is in some doubt; see the notes after the results.", "values": {"sites": {"Au": {"isomer_shift_mm_per_s": null, "quadrupole_splitting_mm_per_s": 1.05, "Vzz_1e21_V_per_m2": 9.85, "asymmetry": 0, "Vzz_axis": "along c", "contact_hyperfine_field_T": null}}}, "structure": {"cell": {"a": 2.728, "c": 19.7}, "sites": [["V", "2g", 0, 0, 0.098], ["V", "2g", 0, 0, 0.2937], ["Pt", "1c", 0.5, 0.5, 0], ["Pt", "2h", 0.5, 0.5, 0.1958], ["Pt", "2h", 0.5, 0.5, 0.3852], ["Au", "1b", 0, 0, 0.5]], "relaxed_in": "r²SCAN", "starting_structure": "a calculated one from the Alexandria database"}, "ground_state": {"method": "r²SCAN", "program": "dft", "energy_above_hull_meV_per_atom": 49, "magnetic_order": "antiferromagnetic"}, "notes_on_the_results": {"notes": ["The parameters are for atoms at rest. Velocities are for the γ ray of 77.3 keV. The splitting has the sign of eQVzz, for the ground level's tabulated quadrupole moment Q of +547 mb (Stone, IAEA, INDC(NDS)-0833, 2021).", "At Au the isomer shift comes out as +0.48 mm/s.", "At Au the calculation gives a contact hyperfine field of zero.", "By Löwdin's projections in the DFT code, Au's d orbitals hold 9.71 electrons, and dxy + dx²−y² − (dxz + dyz)/2 − dz² is 0.00, with z along the axis of Vzz. These counts move charge from anions to cations, so they compare only between sites with like neighbours, and to about 0.03 electron. A positive imbalance makes Vzz more positive, but uneven p orbitals, which aren't counted, often outweigh it.", "The isomer shift is against a source in Pt, from the density at the nucleus by a straight line that is fitted to the measured shifts of 12 sites. It misses those by nearly a fifth of their range, so the shift isn't given as a value.", "The remaining notes are on the crystal's structure and ground state.", "Only some starts reach its moments, and DFT often gives such a metal moments that the real one lacks, so this one's may not be real."]}, "run_times": {"this_property": ["r²SCAN single point with electric field gradients (20 atoms, 648 k-points, spin-polarised): 3.6 min on 16 vCPUs (Intel Xeon).", "r²SCAN single point with electric field gradients on a coarser k-mesh as a check (20 atoms, 324 k-points, spin-polarised): 6.5 min on 4 vCPUs (Intel Xeon).", "r²SCAN single point (20 atoms, 324 k-points, spin-polarised): 72 s on 16 vCPUs (AMD EPYC).", "Together these used 1.7 vCPU-hours."]}}